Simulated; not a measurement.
{"film": "amorphous In–Zn oxide (In:Zn = 1:3)", "defect": "an oxygen vacancy", "method": "Plane-wave PAW DFT in VASP 6.6.1, with the potentials In_d, Ga_d_GW, Zn, O and H, at 450 eV, in a periodic amorphous cell of about 72 metal atoms, made self-consistent at the one k-point (¼, ¼, ¼). Each run begins with a rough one in PBEsol, which in a charged cell gives a BRMIX warning, as it starts from neutral atoms. Every run is a single point at a structure that r²SCAN relaxed in our DFT code, in a cell that a learned potential had quenched. A defect's structure is a minimum from a search about one site. It needn't be the lowest there, nor its charge the stable one. The cell has one defect for about 100 O, and a uniform background cancels any charge. Its O are matched to the perfect film's by the least movement, which also names any vacant site, and a distance from the defect is from the nearest of that site and its H. r²SCAN and LAK are meta-GGAs, and HSE06 is a screened hybrid. A quadrupole coupling, as NMR sees it, is C_Q = eQV_zz/h, where V_zz is the largest principal value in size of the electric field gradient at the nucleus, with the atoms at rest and no spin. η is that tensor's asymmetry, from 0 to 1, and near 1 the sign of C_Q means little. Q is 2.85783 for ²H, −25.58 for ¹⁷O, 772 for ¹¹⁵In, 107 for ⁷¹Ga and 122 for ⁶⁷Zn, in mb (Pyykkö, Mol. Phys. 116, 1328, 2018), the last good to 8%. The cores are frozen, so their polarisation is left out. The atoms described are any H, any hydroxyl's O, the nearest metal to any H on metal and, where electrons are trapped, the nearby metal or pair of metals whose spheres gain most s electrons in r²SCAN. Beside an H, those must also match the metals that hold the electrons in our DFT code. If that leaves no O or no metal, the most changed one is added, which is that within 4 Å whose 1s level the defect moves most, up or down. In, Ga and Zn count as bonded to O within 2.65, 2.35 and 2.5 Å, and to H within 2.45, 2.2 and 2.25, and H to O within 1.3.", "film's_making": "The film is modelled by 7 cubic, periodic and stoichiometric cells of 153 atoms, with no surface and no hydrogen of their own. A learned potential cooled each from a melt, at 30 K/ps from 1,900 to 700 K, at no pressure. Most compositions were cooled more slowly, but those like this one then tend to crystallise. 3 more of this film's cells were dropped for beginning to crystallise. r²SCAN relaxed the cells to zero pressure, though a cube keeps a shear stress of about 1 GPa, and aged them: it put a vacancy (neutral, and +2) or a proton at each O, or a hydride beside each metal atom, relaxed, undid that and relaxed again, and kept any form that was over 0.04 eV lower with no O–O or metal–metal bond. A wider search can still find lower ones. A sputtered or ALD film isn't made so, and its structure may differ.", "known_errors": "Against PySCF's r²SCAN with all electrons in 11 small molecules, the gradients at In, Ga and Zn were on average 10 to 12% too small with the usual potentials, and 2 to 4% with semicore ones, which free the next s and p shells. With either they were about 4% too small at O, and 3% too large at H. In four cells of amorphous InGaZnO₄, semicore potentials raised In's by 10%, Ga's by 9% and Zn's by 4%. No value here is corrected for that. In five defects' cells with the usual potentials, a cutoff of 600 eV or four k-points moved an element's in r²SCAN by under 1% on average. No larger cell was tried, and no second code has repeated a film.", "lab_check": "Against seven measured couplings of Zn, Ga and O in crystalline oxides and hydroxides, r²SCAN's median miss was 20%, which misses our bar of 15%, LAK's 20% and HSE06's 18%. r²SCAN's were 20 to 26% too small at three Ga, 43% at the one Zn, and up to 17% too large at three O. With semicore potentials, which we tried afterwards, its median miss was 18%. We found none at In or H, or in a film.", "series": "Quadrupole couplings: oxygen vacancies in amorphous In–Zn oxide (In:Zn = 1:3)", "cell": {"name": "cell 1, site 94", "atoms_with_no_defect": "In18 Zn54 O81", "side_Å": 12.35, "film's_density_g/cm³": 6.03}, "charge": "+2", "metals_about_the_vacant_site_in_the_perfect_film": "In2Zn", "atoms_within_4_Å_of_the_defect_or_described_below,_by_their_numbers_in_this_cell,_xyz_in_Å": "the vacant site: 0.00 0.00 0.00; In 11: -1.07 1.61 1.27; Zn 62: 1.11 0.17 -2.06; O 129: -1.38 -0.39 2.09; In 7: 0.17 -1.85 1.98; O 116: 2.06 -0.96 1.55; Zn 46: -0.90 -2.27 -1.29; O 123: -0.09 -1.12 -2.60; O 135: 0.76 1.56 2.27; Zn 48: 2.35 1.03 1.39; O 127: 0.07 -2.94 0.22; O 94: 1.18 2.05 -1.92; O 113: -2.54 -1.64 -0.48; O 145: -2.89 1.33 0.30; Zn 35: -3.13 0.02 -1.30; O 90: 2.82 -0.77 -1.73; O 151: -0.81 3.31 -0.31; Zn 28: 3.19 -1.65 0.08; Zn 31: -2.91 -1.59 1.48; Zn 71: 2.13 3.14 -0.54; O 143: 3.45 1.70 -0.04", "nuclei": [{"nucleus": "¹⁷O of atom 123", "is": "the most changed O within 4 Å", "neighbours_(and_how_many_O_each_metal_has)": "Zn at 1.84 Å (3 O), Zn at 1.92 Å (4 O), Zn at 2.01 Å (4 O), Zn at 2.12 Å (5 O)", "from_the_defect_Å": 2.83, "in_the_perfect_film": "Zn at 1.92 Å (4 O), Zn at 1.93 Å (4 O), Zn at 1.96 Å (4 O), Zn at 2.02 Å (5 O)", "moved_from_there_Å": 0.13, "in_the_perfect_film_in_r²SCAN": {"C_Q_MHz": 2.1, "η": 0.67}, "C_Q_MHz": {"r²SCAN": 2.77, "LAK": 2.55, "HSE06": 2.88}, "η": {"r²SCAN": 0.14, "LAK": 0.16, "HSE06": 0.15}}, {"nucleus": "⁶⁷Zn of atom 62", "is": "the most changed metal within 4 Å", "neighbours": "O at 1.84, 1.89 and 1.97 Å; nearest metal Zn at 2.80 Å", "from_the_defect_Å": 2.35, "in_the_perfect_film": "O at 1.92, 1.92, 1.97 and 2.05 Å; nearest metal Zn at 2.95 Å", "moved_from_there_Å": 0.46, "in_the_perfect_film_in_r²SCAN": {"C_Q_MHz": 17.3, "η": 0.47}, "C_Q_MHz": {"r²SCAN": 52.9, "LAK": 53.9, "HSE06": 53.7}, "η": {"r²SCAN": 0.45, "LAK": 0.44, "HSE06": 0.49}}], "other_atoms_within_4_Å": {"columns": "the atom (and its neighbours), its distance from the defect in Å, C_Q in MHz in the perfect film in r²SCAN, the same here in r²SCAN, LAK and HSE06, and η here in r²SCAN", "rows": ["In 11 (5 O, was 6 O) 2.31 285 -267 -264 -285 0.76", "O 129 (In3Zn) 2.53 -0.96 1.89 1.83 2.04 0.84", "In 7 (6 O, was 5 O) 2.72 179 261 258 275 0.95", "O 116 (In2Zn2) 2.75 -1.40 -1.89 -1.72 -2.06 0.50", "Zn 46 (4 O) 2.76 -20.3 17.9 18.2 18.3 0.44", "O 135 (In2Zn2) 2.86 1.25 -2.40 -2.31 -2.48 0.90", "Zn 48 (4 O) 2.92 -24.8 -23.2 -23.5 -24.2 0.66", "O 127 (InZn3) 2.95 -1.82 2.87 2.66 3.00 0.27", "O 94 (Zn4) 3.04 3.02 3.11 3.00 3.19 0.94", "O 113 (Zn4) 3.06 1.59 1.73 1.72 1.77 0.36", "O 145 (In2Zn2) 3.20 1.66 2.08 1.95 2.16 0.46", "Zn 35 (4 O) 3.39 45.5 45.9 46.8 46.2 0.42", "O 90 (Zn4) 3.39 -2.33 -2.13 -2.09 -2.18 0.98", "O 151 (In2Zn2) 3.42 3.31 3.50 3.37 3.63 0.21", "Zn 28 (4 O) 3.59 -15.0 -15.0 -15.1 -15.6 0.49", "Zn 31 (4 O) 3.63 9.7 -17.7 -18.0 -18.7 0.52", "Zn 71 (4 O) 3.83 -20.6 18.6 19.1 18.9 0.92", "O 143 (InZn3) 3.85 3.15 3.17 3.00 3.29 0.69"]}, "run_times": ["r²SCAN ground state, with core levels and field gradients, in VASP, 2 runs (152 to 153 atoms): 464 to 511 s each on 16 vCPUs (AMD EPYC, Intel Xeon).", "LAK ground state, with core levels and field gradients, in VASP (152 atoms): 685 s on 16 vCPUs (AMD EPYC).", "HSE06 ground state, with core levels and field gradients, in VASP (152 atoms): 2,139 s on 16 vCPUs (AMD EPYC)."]}